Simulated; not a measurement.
{"formula": "CuNiSbS3", "space_group": "P2_12_12_1", "property": "point defect", "of": {"defect": "Ni on Cu's site"}, "method": {"name": "HSE06 supercell at one k-point, with the atoms held where r²SCAN left them after a search in PBEsol, and corrected for its size", "program": "VASP 6.6.1, with our DFT code for the band gap and the permittivities, and pydefect 0.10.1 for the correction", "known_error": "This sort of defect wasn't checked systematically, but donors' levels deeper than 0.1 eV were 0.3 eV from measured ones on average, and anion vacancies' 0.5 eV."}, "notes": ["Charges from +3 to −1 were calculated, in a supercell of 96 atoms whose images lie 12.3 Å apart. There, at one mean-value k-point, away from Γ, VASP relaxed 25 defect structures with PBEsol, and then, with r²SCAN, the best at each charge that the defect held. A relaxation stops, often at its first step in the second functional, once it is predicted to gain under 4 meV more in the first or 8 meV in the second, and that gain is counted. One that runs out of steps may have up to 50 meV left. The size correction (after Kumagai and Oba) uses a static permittivity of 22 to 29 by axis, from our DFT code's perturbation theory with r²SCAN. That functional gives this crystal a direct gap of only 0.50 eV, so the permittivity is a rough one, from a coarse k-mesh that avoids the points of high symmetry.", "Where Ni has a partly filled d or f shell, its levels are less sure, since its structures and spins come from semilocal functionals, and a hybrid too can misplace such a shell.", "Only the nearest neighbours are listed, so longer bonds may be left out.", "The remaining notes are on the crystal's structure and ground state.", "r²SCAN puts Cu's and Ag's filled d levels too high, so such a compound's gap is typically 0.6 to 1.1 eV too narrow, and can close."], "values": {"host_band_gap_eV": 1.42, "stable_charges": [1, 0], "transition_levels": [{"charges": "+1/0", "above_valence_band_eV": 0.76, "below_conduction_band_eV": 0.66}]}, "structure": {"cell": {"a": 4.907, "b": 7.44, "c": 12.326}, "sites": [["Cu", "4a", 0.0201, 0.1209, 0.4366], ["Ni", "4a", 0.0081, 0.6291, 0.7488], ["Sb", "4a", 0.0458, 0.1275, 0.1331], ["S", "4a", 0.2146, 0.1253, 0.9094], ["S", "4a", 0.223, 0.6296, 0.9075], ["S", "4a", 0.2191, 0.3768, 0.7045]], "relaxed_in": "r²SCAN", "starting_structure": "a calculated one from the Materials Project"}, "ground_state": {"method": "r²SCAN", "program": "our DFT code", "energy_above_hull_meV_per_atom": 0, "magnetic_order": "none"}, "notes_on_the_results": {"notes": ["VASP then ran HSE06 on three of the defect's structures and on the perfect cell, with the atoms held. Those are the states that were stable in r²SCAN or might become so, with any other spin that lay lowest in PBEsol but that neither of the two could hold, and the hybrid hasn't tested any other charge. The valence-band top is the perfect cell's highest level, moved by r²SCAN's step from its k-point to the true top, and the gap of 1.4 eV is HSE06's by our DFT code. These values leave out spin–orbit coupling, which narrows the ground state's gap by 0.02 eV.", "As the Fermi level rises through the gap, the defect's charge goes from +1 to 0. (+1/0) lies 0.76 eV above the valence-band top and 0.66 eV below the conduction-band bottom. No negative state was found to be stable in the gap (though the crossing (0/−1) lies only 0.42 eV inside the conduction band).", "Counting from the valence-band top, the study from r²SCAN's energies, in the same gap, has (+1/0) at 0.71 eV; (0/−1) at 1.08 eV.", "At a charge of +1, with two unpaired electrons and 77% of the atoms' spin on one Ni, it has 4 S at 2.23 to 2.27 Å, where Cu had 4 S at 2.27 Å. At a charge of 0, with one unpaired electron and 74% of the atoms' spin on one Ni, it has 4 S at 2.19 to 2.26 Å, where Cu had 4 S at 2.27 Å."]}, "run_times": {"this_property": ["Our DFT code, r²SCAN single point (24 atoms, 24 k-points): 29 s on 4 vCPUs (AMD EPYC).", "Our DFT code, HSE06 single point with band energies (24 atoms, 54 k-points, bands at 5 k-points): 7.3 min on 32 vCPUs (AMD EPYC).", "Our DFT code, r²SCAN single point with band energies (24 atoms, 48 k-points, bands at 4 k-points): 46 s on 4 vCPUs (AMD EPYC).", "Our DFT code, r²SCAN DFPT permittivity and Born charges with their ground state (24 atoms, 30 k-points): 20 min on 16 vCPUs (AMD EPYC).", "Our DFT code, r²SCAN DFPT Γ-point phonons with their ground state (24 atoms, 30 k-points): 3.2 h on 16 vCPUs (AMD EPYC).", "pydefect, finite-size charge corrections, 26 runs: 2 to 4 s each on 4 vCPUs (AMD EPYC), summing to 78 s.", "Its runs, timed or not, include those on the perfect crystal, and the semilocal search for the defect's structures."]}}